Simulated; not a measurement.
{"film": "amorphous InGaZnO₄ (cooled at 270 K/ps)", "defect": "one added H", "method": "Plane-wave PAW DFT in VASP 6.6.1, with the potentials In_d, Ga_d_GW, Zn, O and H, at 450 eV, in a periodic amorphous cell of about 72 metal atoms, made self-consistent at the one k-point (¼, ¼, ¼). Each run begins with a rough one in PBEsol, which in a charged cell gives a BRMIX warning, as it starts from neutral atoms. Every run is a single point at a structure that r²SCAN relaxed in our DFT code, in a cell that a learned potential had quenched. A defect's structure is a minimum from a search about one site. It needn't be the lowest there, nor its charge the stable one. The cell has one defect for about 100 O, and a uniform background cancels any charge. Its O are matched to the perfect film's by the least movement, which also names any vacant site, and a distance from the defect is from the nearest of that site and its H. r²SCAN and LAK are meta-GGAs, and HSE06 is a screened hybrid. A quadrupole coupling, as NMR sees it, is C_Q = eQV_zz/h, where V_zz is the largest principal value in size of the electric field gradient at the nucleus, with the atoms at rest and no spin. η is that tensor's asymmetry, from 0 to 1, and near 1 the sign of C_Q means little. Q is 2.85783 for ²H, −25.58 for ¹⁷O, 772 for ¹¹⁵In, 107 for ⁷¹Ga and 122 for ⁶⁷Zn, in mb (Pyykkö, Mol. Phys. 116, 1328, 2018), the last good to 8%. The cores are frozen, so their polarisation is left out. The atoms described are any H, any hydroxyl's O, the nearest metal to any H on metal and, where electrons are trapped, the nearby metal or pair of metals whose spheres gain most s electrons in r²SCAN. Beside an H, those must also match the metals that hold the electrons in our DFT code. If that leaves no O or no metal, the most changed one is added, which is that within 4 Å whose 1s level the defect moves most, up or down. In, Ga and Zn count as bonded to O within 2.65, 2.35 and 2.5 Å, and to H within 2.45, 2.2 and 2.25, and H to O within 1.3.", "film's_making": "The film is modelled by 8 cubic, periodic and stoichiometric cells of 168 atoms, with no surface and no hydrogen of their own. A learned potential cooled each from a melt, at 270 K/ps from 1,900 to 700 K, at no pressure. r²SCAN relaxed the cells to zero pressure, though a cube keeps a shear stress of about 1 GPa, and aged them: it put a vacancy (neutral, and +2) or a proton at each O, or a hydride beside each metal atom, relaxed, undid that and relaxed again, and kept any form that was over 0.04 eV lower with no O–O or metal–metal bond. A wider search can still find lower ones. A sputtered or ALD film isn't made so, and its structure may differ.", "known_errors": "Against PySCF's r²SCAN with all electrons in 11 small molecules, the gradients at In, Ga and Zn were on average 10 to 12% too small with the usual potentials, and 2 to 4% with semicore ones, which free the next s and p shells. With either they were about 4% too small at O, and 3% too large at H. In four cells of amorphous InGaZnO₄, semicore potentials raised In's by 10%, Ga's by 9% and Zn's by 4%. No value here is corrected for that. In five defects' cells with the usual potentials, a cutoff of 600 eV or four k-points moved an element's in r²SCAN by under 1% on average. No larger cell was tried, and no second code has repeated a film.", "lab_check": "Against seven measured couplings of Zn, Ga and O in crystalline oxides and hydroxides, r²SCAN's median miss was 20%, which misses our bar of 15%, LAK's 20% and HSE06's 18%. r²SCAN's were 20 to 26% too small at three Ga, 43% at the one Zn, and up to 17% too large at three O. With semicore potentials, which we tried afterwards, its median miss was 18%. We found none at In or H, or in a film.", "series": "Quadrupole couplings: added H atoms in amorphous InGaZnO₄ (cooled at 270 K/ps)", "cell": {"name": "cell 1, site 158", "atoms_with_no_defect": "In24 Ga24 Zn24 O96", "side_Å": 13.06, "film's_density_g/cm³": 5.75}, "charge": "−1", "hydrogen_is": "H on metal", "atoms_within_4_Å_of_the_defect_or_described_below,_by_their_numbers_in_this_cell,_xyz_in_Å": "H 168: 0.00 0.00 0.00; Zn 61: -1.10 -1.11 -0.76; In 3: 1.26 -0.90 1.24; Zn 58: 1.13 1.68 -0.56; O 114: -0.75 -1.81 1.43; O 158: 2.49 0.32 -0.15; O 136: -0.07 -0.64 -2.47; O 102: -0.55 2.52 -0.13; Ga 47: -2.09 1.73 0.31; O 104: -2.74 0.17 -0.48; O 137: -1.79 1.16 2.06; O 159: 1.19 0.90 2.71; O 93: 2.12 -2.45 0.11; Ga 43: -0.22 1.01 -3.22; O 151: 1.17 2.09 -2.53; Ga 34: -0.43 1.72 3.20; In 8: -1.74 -0.83 3.11; O 87: -2.03 -2.58 -1.70; O 161: -1.96 1.57 -2.90; Zn 67: 3.49 -1.40 -0.78; O 84: 2.50 2.92 0.43", "about_this_form": ["This form came from a search for H on metal, which usually isn't the lowest at this charge: in r²SCAN a hydroxyl beside a metal–metal bond is often lower."], "nuclei": [{"nucleus": "²H of atom 168", "is": "an H on metal", "neighbours_(and_how_many_O_each_metal_has)": "Zn at 1.74 Å (4 O), In at 1.98 Å (5 O), Zn at 2.10 Å (4 O); nearest O at 2.43 and 2.51 Å", "C_Q_MHz": {"r²SCAN": -0.034, "LAK": -0.035, "HSE06": -0.036}, "η": {"r²SCAN": 0.96, "LAK": 0.95, "HSE06": 0.98}}, {"nucleus": "¹⁷O of atom 136", "is": "the most changed O within 4 Å", "neighbours_(and_how_many_O_each_metal_has)": "Ga at 1.82 Å (4 O), In at 2.02 Å (5 O), Zn at 2.05 Å (4 O)", "from_the_defect_Å": 2.55, "in_the_perfect_film": "Ga at 1.84 Å (4 O), Zn at 1.97 Å (4 O), In at 2.04 Å (5 O)", "moved_from_there_Å": 0.23, "in_the_perfect_film_in_r²SCAN": {"C_Q_MHz": 5.79, "η": 0.24}, "C_Q_MHz": {"r²SCAN": 5.78, "LAK": 5.32, "HSE06": 6.04}, "η": {"r²SCAN": 0.24, "LAK": 0.24, "HSE06": 0.27}}, {"nucleus": "⁶⁷Zn of atom 61", "is": "the nearest metal to an H on metal", "neighbours": "O at 1.98, 2.05, 2.09 and 2.33 Å; H at 1.74 Å; nearest metal In at 3.10 Å", "from_the_defect_Å": 1.74, "in_the_perfect_film": "O at 1.92, 1.95, 1.97 and 2.09 Å; nearest metal Ga at 3.23 Å", "moved_from_there_Å": 0.11, "in_the_perfect_film_in_r²SCAN": {"C_Q_MHz": -20.4, "η": 0.77}, "C_Q_MHz": {"r²SCAN": -19.8, "LAK": -20.6, "HSE06": -20.8}, "η": {"r²SCAN": 0.97, "LAK": 0.95, "HSE06": 0.93}}], "other_atoms_within_4_Å": {"columns": "the atom (and its neighbours), its distance from the defect in Å, C_Q in MHz in the perfect film in r²SCAN, the same here in r²SCAN, LAK and HSE06, and η here in r²SCAN", "rows": ["In 3 (5 O and 1 H, was 5 O) 1.98 -123 -112 -113 -119 0.78", "Zn 58 (4 O and 1 H, was 4 O) 2.10 -24.5 -23.2 -23.7 -24.3 0.59", "O 114 (In2GaZn, was In2Zn) 2.43 5.10 -0.97 -0.94 -1.04 0.82", "O 158 (In2Zn2, was In2Zn) 2.51 3.86 2.46 2.22 2.62 0.63", "O 102 (GaZn2) 2.58 5.30 4.72 4.34 4.92 0.80", "Ga 47 (4 O) 2.73 -18.2 -20.3 -20.4 -21.4 0.60", "O 104 (In2GaZn) 2.78 -2.09 -2.20 -2.17 -2.24 0.44", "O 137 (InGa2Zn) 2.96 -3.63 -3.29 -3.10 -3.44 0.69", "O 159 (InGaZn2) 3.10 -2.38 -2.28 -2.15 -2.38 0.80", "O 93 (InGaZn) 3.24 5.11 4.88 4.53 5.08 0.58", "Ga 43 (4 O) 3.38 13.8 11.7 11.7 12.2 0.75", "O 151 (InGaZn2) 3.48 -2.25 -2.23 -2.15 -2.35 0.70", "Ga 34 (4 O) 3.66 -19.3 -17.2 -17.2 -18.0 0.68", "In 8 (5 O) 3.66 -215 -251 -249 -263 0.76", "O 87 (Ga2Zn) 3.70 5.79 6.16 5.78 6.35 0.33", "O 161 (InGaZn) 3.84 -5.71 -5.58 -5.25 -5.84 0.73", "Zn 67 (4 O) 3.84 27.4 26.2 26.8 26.7 0.80", "O 84 (InGaZn2) 3.86 -2.18 -2.21 -2.05 -2.37 0.59"]}, "run_times": ["r²SCAN ground state, with core levels and field gradients, in VASP, 2 runs (168 to 169 atoms): 627 to 793 s each on 16 vCPUs (AMD EPYC).", "LAK ground state, with core levels and field gradients, in VASP (169 atoms): 911 s on 16 vCPUs (AMD EPYC).", "HSE06 ground state, with core levels and field gradients, in VASP (169 atoms): 4,332 s on 16 vCPUs (AMD EPYC)."]}